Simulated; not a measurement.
{"formula": "TlCaScBr6", "space_group": "P-31c", "property": "refractive index and optical absorption", "method": {"name": "r²SCAN+rVV10 by independent particles, moved to HSE06's gap, without excitons, local fields, phonons or spin–orbit coupling", "program": "dft", "known_error": "In our tests on 54 crystals with direct gaps over 1.2 eV, it missed the refractive index measured below the gap by 3% on average, while Abbe numbers were about a quarter too high, and absorption near the edge was often only half the measured."}, "notes": ["If p, d or f levels of Tl form a band edge, spin–orbit coupling mixes them, which can brighten a weak or forbidden transition, though not one that parity forbids.", "The onsets share the error of HSE06's gap. In our tests on 150 semiconductors to which it gave 1 to 4 eV, HSE06 missed the measured gap by 0.3 eV on average, and was up to about 1 eV too narrow in ionic ones.", "In our tests on five halides of Tl or Pb, HSE06's gap with the coupling was 0.4 to 1.0 eV narrower than the measured one.", "The remaining notes are on the crystal's structure and ground state.", "The gap of a halide in r²SCAN+rVV10 is typically 25 to 35% too narrow, by our tests."], "caution": "Some of these results are doubtful; see the notes after them.", "structure": {"cell": {"a": 7.213, "c": 13.596}, "sites": [["Tl", "2b", 0, 0, 0], ["Ca", "2c", "1/3", "2/3", 0.25], ["Sc", "2d", "2/3", "1/3", 0.25], ["Br", "12i", 0.0229, 0.3839, 0.6347]], "relaxed_in": "r²SCAN+rVV10", "starting_structure": "a calculated one from the Alexandria database"}, "values": {"refractive_index_at_long_wavelengths": 1.9, "electronic_permittivity": 3.61, "refractive_index_at_589_nm": 1.96, "birefringence_at_long_wavelengths": 0.002, "birefringence_at_589_nm": 0.0, "abbe_number": 20, "onset_of_direct_absorption_at_1_per_μm_eV": 4.04, "onset_above_band_gap_eV": 0.3, "onset_of_direct_absorption_at_10_per_μm_eV": 4.24, "direct_absorption_at_589_nm_per_μm": 0, "efficiency_of_an_ideal_solar_cell_0.5_μm_thick_by_direct_absorption_percent": 0.0}, "ground_state": {"method": "r²SCAN+rVV10", "program": "dft", "energy_above_hull_meV_per_atom": 29, "magnetic_order": "none"}, "notes_on_the_results": {"notes": ["Every transition is moved up by 0.83 eV, which makes the least direct gap 3.88 eV, as in HSE06. The band gap in HSE06 is 3.73 eV, and without phonons nothing is absorbed between the two.", "The transition across r²SCAN+rVV10's least direct gap, at Γ, is weak: its Kane energy 2|p|²/m is 0.22 eV, as a mean over polarisations (0.32 across c and 0.00 along c). That is summed over the 2 transitions within about 0.03 eV of the lowest. The first transition at that point whose mean Kane energy is 1 eV or more lies 0.99 eV higher.", "The polarisations' onsets lie close together: their spread, from where one reaches 1 per μm to where all do, is 0.04 eV.", "Up to 11 eV, the mean ε₂, smoothed by 0.1 eV, has 5 peaks, of which the lowest in energy and the most prominent are 2.1 at 4.4 eV, 3.2 at 5.4 eV, 4.8 at 6.4 eV and 5.6 at 7.4 eV.", "Spin–orbit coupling, which is left out, narrows the least direct gap by 0.13 eV, and may move the onsets by as much."]}, "run_times": {"this_property": ["HSE06 single point with band energies (18 atoms, 32 k-points, bands at 1 k-point): 44 s on 32 vCPUs (Intel Xeon).", "r²SCAN+rVV10 single point with independent-particle optics (18 atoms, 32 k-points, 201 bands, k·p interpolation between the k-points): 3.3 min on 4 vCPUs (Intel Xeon).", "r²SCAN+rVV10 single point with independent-particle optics (18 atoms, 32 k-points, 1 k-point for the optics, 63 empty bands): 74 s on 4 vCPUs (Intel Xeon).", "Together these used 42 vCPU-minutes."]}}